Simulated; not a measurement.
{"step": "AlCpCl2* → AlCpCl* + Cl*", "abbreviations": {"Cp": "cyclopentadienyl, C5H5"}, "face": "Ni₂Al₃(10-11)", "about": "Part of a network of reactions for the thermal atomic layer deposition of Ni2Al3 on itself. The slab was cut from the crystal at rev-vdW-DF2's lattice (a = 4.023, c = 4.895 Å), and is 8.5 Å thick, with its lowest 56% of atoms held and Al outermost. In rev-vdW-DF2 it had the lowest surface energy of 27 endings of 9 low-index faces that aren't polar, each in its smallest cell, at chemical potentials midway between those of the film's equilibria with its two neighbouring solids. In rev-vdW-DF2's tests of this slab with Cl, CO and an adatom, a finer k-mesh than the energies' moved an energy of adsorption by up to 0.01 eV (0.9%), a wider cell (where the site was the same) by 0.01 eV (0.9%), and more held layers by 0.04 eV (2.9%), where the percentages are of those energies' mean size.", "method": "Plane-wave PAW DFT in our DFT code. rev-vdW-DF2 made the structures and vibrations, from starts that learned potentials proposed, and r²SCAN+rVV10, optB88-vdW and RPBE are single points on those structures. optB88-vdW is close kin to rev-vdW-DF2, so their agreement shows little, and RPBE has no dispersion, so it binds large fragments too weakly. A star marks what is adsorbed. Each fragment is alone in its cell on a clean face, where a film that grows is crowded and rough. Energies are electronic, with no zero-point energy unless they say so. The slab is Al60Ni30, with its lowest 50 atoms held, in a cell of 1.21 nm² by 25 Å, with a dipole correction. Its k-mesh is 2×2 shifted for structures and 3×3 for energies, which are extrapolated from a Gaussian smearing of 0.2 eV. Each energy had a search for lower electronic states. rev-vdW-DF2's also tested for a magnet, and the other methods have spin only where it found one. Wavenumbers are with the slab held still, so by the reduced mass the stretch of a bond to one of its atoms is too low, by up to about half where that atom is much the lighter. Reactants and products are each at their lowest found, and apart, from runs that aren't among those timed here. Free molecules and solids were relaxed in rev-vdW-DF2 too, in cells and meshes of their own, and each method has one cutoff for them and the slab. Atoms count as bonded within 1.22 times the sum of their covalent radii plus 0.1 Å, and hollows of different stacking aren't told apart.", "search": "The learned potential PET-MAD began 18 scans and 40 guesses with the bonds half made, and refined the lowest, which it also tried at 24 other places. Another learned potential climbed from 32 copies of the lowest tops. DFT tried 4 of the lowest paths, and a lower one may exist. Moves between sites and conformers are taken to be faster than the step. One calculator jumped between all these structures, which is the likely cause of any warning on its trajectory's energy.", "known_errors": ["Against 15 barriers of small molecules on Ru, Rh, Ir and NiAl, derived from measurements (three are those of functionals that match molecular beams, one of them RPBE), the mean absolute error was 0.41 eV (46% of the mean size) in rev-vdW-DF2, 0.50 (55%) in r²SCAN+rVV10, 0.35 (39%) in optB88-vdW and 0.16 (18%) in RPBE. On average rev-vdW-DF2 put the 7 from the gas 0.56 eV (77%) too low, the 5 splittings on the surface 0.29 eV (31%) too low and the 3 recombinations 0.28 eV (22%) too high. In rev-vdW-DF2, 29 differences between them of over 0.2 eV (0.87 on average) were 58% off, and 86% had the right sign. So rev-vdW-DF2 missed our pass mark (0.2 eV and 25%, with differences under 50% off and 85% right in sign). RPBE met it. Trends between faces are barely tested. No measured case had a halogen, a precursor or a large ligand, or was on Mo or a silicide.", "In all 26 whole reactions that were checked against tabulated enthalpies (of metal halides, carbonyls and RuO₄), all four methods put the way from the gaseous precursor to the film too far uphill, by a mean 1.6 to 1.9 eV a molecule (47% to 57% of the mean size). Their spread doesn't show this error, and how it's shared among the steps is unknown.", "A random 162 steps were searched again on PET-MAD alone, about three times as hard and from another seed. In rev-vdW-DF2 its top was over 0.1 eV lower (about 14% of a typical barrier) in 24, and that much higher in 11. Only 10 of the lower ones were converged saddles that lead to the products, and those were at most 0.5 eV lower.", "As a test of the program alone, VASP made r²SCAN+rVV10 single points on the same structures for 1099 steps of smaller fragments without spin. Its barriers differed from our DFT code's by a mean 0.004 eV (0.6% of their mean size), and by at most 0.03."], "outcome": "The top is a saddle that was converged on DFT's forces, with a negative curvature along its mode. DFT relaxations from its two sides gave the structures before and after it. Those could stop at 0.05 eV/Å, so either may be a shelf and no true minimum.", "top_above_the_reactants_eV": {"rev-vdW-DF2": 0.35, "r²SCAN+rVV10": 0.41, "optB88-vdW": 0.35, "RPBE": 0.67, "range": "0.32 eV, 72% of their mean size (0.06 eV without RPBE)"}, "top_above_the_free_molecule_eV": {"rev-vdW-DF2": -2.12, "r²SCAN+rVV10": -2.04, "optB88-vdW": -2.24, "RPBE": -0.79, "range": "1.45 eV, 81% of their mean size (0.20 eV without RPBE)", "signs": "agree"}, "reaction_energy_eV": {"rev-vdW-DF2": -0.13, "r²SCAN+rVV10": -0.13, "optB88-vdW": -0.09, "RPBE": 0.11, "range": "0.24 eV, 209% of their mean size (0.04 eV without RPBE)", "signs": "differ, but only by RPBE's"}, "rates": {"about": "By transition-state theory, at kT/h over the highest in free energy of the top and the two sides, with no tunnelling, diffusion or count of equivalent paths. Where two fragments meet, a constant is per site, and is to be multiplied by both coverages. The adsorbate's atoms vibrate harmonically on a rigid slab, with imaginary modes and those under 50 cm⁻¹ raised to that, which understates the entropy of what is loosely bound.", "°C": [200, 300, 400], "forward": {"rev-vdW-DF2_zero_point_change_to_the_top_eV": -0.07, "rev-vdW-DF2_prefactor_over_the_top_at_300_°C_per_s": "1.5e+11", "log10_rate_constant_per_s": {"rev-vdW-DF2": [8.2, 8.7, 9.1], "r²SCAN+rVV10": [7.6, 8.2, 8.6], "optB88-vdW": [8.2, 8.7, 9.0], "RPBE": [4.8, 5.9, 6.7], "range": [3.4, 2.8, 2.4], "range_without_RPBE": [0.6, 0.5, 0.5]}}, "backward": {"rev-vdW-DF2_zero_point_change_to_the_top_eV": 0.0, "rev-vdW-DF2_prefactor_over_the_top_at_300_°C_per_s": "5.6e+12", "log10_rate_constant_per_s": {"rev-vdW-DF2": [7.8, 8.6, 9.3], "r²SCAN+rVV10": [7.0, 8.0, 8.7], "optB88-vdW": [8.1, 8.9, 9.5], "RPBE": [6.9, 7.9, 8.6], "range": [1.2, 1.0, 0.9], "range_without_RPBE": [1.1, 0.9, 0.8]}}, "from_the_gas": {"about": "Of an ideal gas that is trapped at every collision, and then either leaves or takes this step, on 15 sites a nm².", "collisions_per_site_and_s_at_10_Pa": [6300.0, 5700.0, 5300.0], "log10_chance_per_collision": {"rev-vdW-DF2": [0.0, 0.0, 0.0], "r²SCAN+rVV10": [0.0, 0.0, 0.0], "optB88-vdW": [0.0, 0.0, 0.0], "RPBE": [0.0, 0.0, -0.1], "range": [0.0, 0.0, 0.1], "range_without_RPBE": [0.0, 0.0, 0.0]}}}, "in_rev-vdW-DF2": {"apart": {"AlCpCl2*": "Al to 1 Al; Cl to 1 Al (×2)", "AlCpCl*": "Al to 4 Al; C to 1 Al (×2); Cl to 1 Al", "Cl*": "Cl to 2 Al"}, "along_the_path": {"before": {"eV_against_the_top_on_the_structures_mesh": -0.17, "parting_Al1–Cl13_Å": 2.35, "bonded": "Al to 2 Al; C to 1 Al (×2); Cl to 1 Al (×2)"}, "top": {"eV_against_the_top_on_the_structures_mesh": 0.0, "parting_Al1–Cl13_Å": 3.14, "bonded": "Al to 3 Al; C to 1 Al (×2); Cl to 1 Al (×2)"}, "after": {"eV_against_the_top_on_the_structures_mesh": -0.3, "parting_Al1–Cl13_Å": 4.53, "bonded": "Al to 4 Al; C to 1 Al (×2); Cl to 1 Al (×2)"}}, "at_the_top": {"bonds_to_the_slab_Å": {"Al1–Al(s)": [2.51, 2.81, 3.08], "C4–Al(s)": [2.09], "C6–Al(s)": [2.05], "Cl12–Al(s)": [2.51], "Cl13–Al(s)": [2.24]}, "own_bonds_Å": {"Al1–C2": 1.98, "C2–C4": 1.57, "C4–C6": 1.57, "C6–C8": 1.49, "C2–C10": 1.49, "C8–C10": 1.36, "Al1–Cl12": 2.28}, "bader_charge_e": -2.67, "bader_charges_e": {"Al1": 0.98, "C2": -0.62, "C4": -0.59, "C6": -0.56, "C8": -0.15, "C10": -0.06, "Cl12": -0.89, "Cl13": -0.85}, "work_function_eV": {"clean": 3.87, "with_it": 4.03}, "largest_move_of_a_slab_atom_Å": 0.47, "wavenumbers_cm-1": "80i 56 67 76 84 112 113 134 197 209 249 256 322 359 426 553 629 711 727 768 811 853 892 917 934 979 986 1017 1087 1125 1193 1195 1315 1508 2875 2900 2945 3042 3082", "structure_Å": "Al1 0.00 0.00 2.08; C2 0.63 1.55 3.14; H3 0.92 1.28 4.17; C4 1.78 2.16 2.26; H5 2.75 2.03 2.76; C6 1.41 3.67 2.09; H7 2.06 4.35 2.68; C8 0.00 3.75 2.56; H9 -0.57 4.69 2.58; C10 -0.43 2.60 3.13; H11 -1.42 2.46 3.58; Cl12 -0.07 -2.22 2.56; Cl13 -3.12 -0.26 2.39; Al(s) -0.68 0.72 -0.23; Al(s) 2.06 1.46 0.31; Al(s) 0.08 -1.96 0.07; Al(s) 1.52 4.29 0.14; Al(s) -3.30 0.03 0.18"}}, "notes": ["No barrier was sought between the gas and its adsorbed state."], "run_times": ["a search for a fragment's poses with the learned potential PET-MAD (103 atoms): 1,437 s on 16 vCPUs (Intel Xeon).", "a search for a step's saddles with the learned potential PET-MAD (103 atoms): 882 s on 16 vCPUs (Intel Xeon).", "rev-vdW-DF2 search for a saddle and its ends in our DFT code, with the learned potential PET-MAD choosing the steps, 2 runs (103 atoms): 345 to 1,992 s each on 16 vCPUs (Intel Xeon).", "rev-vdW-DF2 relaxation of a slab in our DFT code (90 atoms): 31 s on 16 vCPUs (AMD EPYC).", "rev-vdW-DF2 single point on a slab in our DFT code, with a search for lower electronic states, 3 runs (90 to 103 atoms): 43 to 939 s each on 16 vCPUs (Intel Xeon).", "r²SCAN+rVV10 single point on a slab in our DFT code, with a search for lower electronic states, 2 runs (90 to 103 atoms): 135 to 334 s each on 16 vCPUs (AMD EPYC, Intel Xeon).", "optB88-vdW single point on a slab in our DFT code, with a search for lower electronic states, 2 runs (90 to 103 atoms): 32 to 52 s each on 16 vCPUs (AMD EPYC).", "RPBE single point on a slab in our DFT code, with a search for lower electronic states, 2 runs (90 to 103 atoms): 28 to 42 s each on 16 vCPUs (AMD EPYC).", "searches for saddles and their ends with a learned potential, and not DFT (103 atoms): 26 s on one shared H100.", "rev-vdW-DF2 force constants of an adsorbate by finite differences in our DFT code, 3 runs (103 atoms): 369 to 889 s each on 16 vCPUs (AMD EPYC, Intel Xeon)."]}